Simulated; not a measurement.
{"step": "W((CH3)3CN)2* + O* → W(CH3C(CH2)(CH3)N)((CH3)3CN)* + OH*", "face": "W(110)", "about": "Part of a network of reactions for the thermal atomic layer deposition of W on itself. The slab was cut from the crystal at rev-vdW-DF2's lattice (a = 3.172 Å), and is 6.7 Å thick, with its lowest 50% of atoms held. In rev-vdW-DF2's tests of this slab with Cl, CO and an adatom, a finer k-mesh than the energies' moved an energy of adsorption by up to 0.04 eV (2.1%), a wider cell (where the site was the same) by 0.010 eV (0.5%), and more held layers by 0.02 eV (0.8%), where the percentages are of those energies' mean size.", "method": "Plane-wave PAW DFT in our DFT code. rev-vdW-DF2 made the structures and vibrations, from starts that learned potentials proposed, and r²SCAN+rVV10, optB88-vdW and RPBE are single points on those structures. optB88-vdW is close kin to rev-vdW-DF2, so their agreement shows little, and RPBE has no dispersion, so it binds large fragments too weakly. A star marks what is adsorbed. Each fragment is alone in its cell on a clean face, where a film that grows is crowded and rough. Energies are electronic, with no zero-point energy unless they say so. The slab is W100, with its lowest 50 atoms held, in a cell of 1.78 nm² by 25 Å, with a dipole correction. Its k-mesh is 2×2 shifted for structures and 3×3 shifted for energies, which are extrapolated from a Gaussian smearing of 0.2 eV. Each energy had a search for lower electronic states. rev-vdW-DF2's also tested for a magnet, and the other methods have spin only where it found one. Wavenumbers are with the slab held still, so by the reduced mass the stretch of a bond to one of its atoms is too low, by up to about half where that atom is much the lighter. Reactants and products are each at their lowest found, and apart, from runs that aren't among those timed here. Atoms count as bonded within 1.22 times the sum of their covalent radii plus 0.1 Å, and hollows of different stacking aren't told apart.", "search": "The learned potential PET-MAD began 18 scans and 40 guesses with the bonds half made, and refined the lowest, which it also tried at 24 other places. Another learned potential climbed from 32 copies of the lowest tops. DFT tried 3 of the lowest paths, and a lower one may exist. Moves between sites and conformers are taken to be faster than the step. One calculator jumped between all these structures, which is the likely cause of any warning on its trajectory's energy.", "known_errors": ["Against 15 barriers of small molecules on Ru, Rh, Ir and NiAl, derived from measurements (three are those of functionals that match molecular beams, one of them RPBE), the mean absolute error was 0.41 eV (46% of the mean size) in rev-vdW-DF2, 0.50 (55%) in r²SCAN+rVV10, 0.35 (39%) in optB88-vdW and 0.16 (18%) in RPBE. On average rev-vdW-DF2 put the 7 from the gas 0.56 eV (77%) too low, the 5 splittings on the surface 0.29 eV (31%) too low and the 3 recombinations 0.28 eV (22%) too high. In rev-vdW-DF2, 29 differences between them of over 0.2 eV (0.87 on average) were 58% off, and 86% had the right sign. So rev-vdW-DF2 missed our pass mark (0.2 eV and 25%, with differences under 50% off and 85% right in sign). RPBE met it. Trends between faces are barely tested. No measured case had a halogen, a precursor or a large ligand, or was on Mo or a silicide.", "In all 26 whole reactions that were checked against tabulated enthalpies (of metal halides, carbonyls and RuO₄), all four methods put the way from the gaseous precursor to the film too far uphill, by a mean 1.6 to 1.9 eV a molecule (47% to 57% of the mean size). Their spread doesn't show this error, and how it's shared among the steps is unknown.", "A random 162 steps were searched again on PET-MAD alone, about three times as hard and from another seed. In rev-vdW-DF2 its top was over 0.1 eV lower (about 14% of a typical barrier) in 24, and that much higher in 11. Only 10 of the lower ones were converged saddles that lead to the products, and those were at most 0.5 eV lower.", "As a test of the program alone, VASP made r²SCAN+rVV10 single points on the same structures for 1099 steps of smaller fragments without spin. Its barriers differed from our DFT code's by a mean 0.004 eV (0.6% of their mean size), and by at most 0.03."], "outcome": "The top is a saddle that was converged on DFT's forces, with a negative curvature along its mode. DFT relaxations from its two sides gave the structures before and after it. Those could stop at 0.05 eV/Å, so either may be a shelf and no true minimum.", "top_above_the_reactants_eV": {"rev-vdW-DF2": 1.48, "r²SCAN+rVV10": 1.39, "optB88-vdW": 1.73, "RPBE": 2.27, "range": "0.88 eV, 51% of their mean size (0.34 eV without RPBE)"}, "reaction_energy_eV": {"rev-vdW-DF2": 0.53, "r²SCAN+rVV10": 0.33, "optB88-vdW": 0.81, "RPBE": 1.35, "range": "1.02 eV, 135% of their mean size (0.48 eV without RPBE)", "signs": "agree"}, "rates": {"about": "By transition-state theory, at kT/h over the highest in free energy of the top and the two sides, with no tunnelling, diffusion or count of equivalent paths. Where two fragments meet, a constant is per site, and is to be multiplied by both coverages. The adsorbate's atoms vibrate harmonically on a rigid slab, with imaginary modes and those under 50 cm⁻¹ raised to that, which understates the entropy of what is loosely bound.", "°C": [200, 300, 400], "forward": {"rev-vdW-DF2_zero_point_change_to_the_top_eV": -0.16, "rev-vdW-DF2_prefactor_over_the_top_at_300_°C_per_s": "2.5e+11", "log10_rate_constant_per_s": {"rev-vdW-DF2": [-2.7, -0.2, 1.5], "r²SCAN+rVV10": [-1.7, 0.6, 2.2], "optB88-vdW": [-5.4, -2.4, -0.4], "RPBE": [-11.1, -7.2, -4.4], "range": [9.4, 7.8, 6.6], "range_without_RPBE": [3.7, 3.0, 2.6]}}, "backward": {"rev-vdW-DF2_zero_point_change_to_the_top_eV": -0.09, "rev-vdW-DF2_prefactor_over_the_top_at_300_°C_per_s": "7.0e+12", "log10_rate_constant_per_s": {"rev-vdW-DF2": [3.7, 5.3, 6.4], "r²SCAN+rVV10": [2.6, 4.4, 5.6], "optB88-vdW": [3.9, 5.5, 6.6], "RPBE": [4.0, 5.6, 6.7], "range": [1.4, 1.2, 1.1], "range_without_RPBE": [1.3, 1.1, 1.0]}}}, "in_rev-vdW-DF2": {"apart": {"W((CH3)3CN)2*": "W to 4 W; N to 1 W (×2)", "O*": "O to 3 W", "W(CH3C(CH2)(CH3)N)((CH3)3CN)*": "W to 4 W; C to 2 W; H to 1 W; N to 3 W (×2)", "OH*": "O to 3 W"}, "along_the_path": {"before": {"eV_against_the_top_on_the_structures_mesh": -1.35, "parting_C7–H9_Å": 1.1, "forming_H9–O30_Å": 2.63, "bonded": "W to 4 W; N to 3 W (×2); O to 3 W"}, "top": {"eV_against_the_top_on_the_structures_mesh": 0.0, "parting_C7–H9_Å": 1.5, "forming_H9–O30_Å": 1.19, "bonded": "W to 4 W; C to 1 W; H to 1 W; N to 2 W; N to 3 W; O to 3 W"}, "after": {"eV_against_the_top_on_the_structures_mesh": -0.67, "parting_C7–H9_Å": 2.99, "forming_H9–O30_Å": 0.98, "bonded": "W to 4 W; C to 2 W; H to 1 W; N to 2 W; N to 3 W; O to 2 W"}}, "at_the_top": {"bonds_to_the_slab_Å": {"W1–W(s)": [2.46, 2.62, 2.75, 3.03], "C7–W(s)": [2.41], "H9–W(s)": [2.04], "N15–W(s)": [2.12, 2.19], "N29–W(s)": [2.06, 2.12, 2.2], "O30–W(s)": [2.08, 2.11, 2.36]}, "own_bonds_Å": {"C2–C6": 1.54, "C6–C7": 1.53, "C6–C11": 1.53, "W1–N15": 2.01, "C6–N15": 1.51, "C16–C20": 1.53, "W1–C21": 2.49, "C20–C21": 1.54, "W1–H22": 2.12, "W1–H23": 2.13, "C20–C25": 1.53, "C20–N29": 1.49, "H9–O30": 1.19}, "bader_charge_e": -2.6, "bader_charges_e": {"W1": 0.44, "C2": 0.01, "C6": 0.32, "C7": -0.38, "C11": 0.01, "N15": -1.26, "C16": 0.01, "C20": 0.36, "C21": -0.1, "C25": 0.0, "N29": -1.27, "O30": -1.16}, "work_function_eV": {"clean": 5.04, "with_it": 3.88}, "d_band_centre_of_the_bonded_atoms_when_clean_eV": 0.01, "largest_move_of_a_slab_atom_Å": 0.19, "wavenumbers_cm-1": "1158i 63 73 75 91 112 128 148 162 177 207 211 228 229 249 262 267 282 306 322 326 350 355 380 388 413 457 489 491 520 525 558 562 601 668 773 788 867 884 900 908 913 917 953 965 979 1004 1008 1045 1123 1137 1141 1183 1186 1201 1226 1245 1332 1339 1341 1360 1362 1390 1409 1414 1417 1422 1427 1434 1436 1437 1509 1559 2567 2692 2841 2881 2882 2903 2913 2916 2966 2978 2982 2986 2993 2998 3007 3008 3015", "structure_Å": "W1 0.00 0.00 1.94; C2 2.24 1.70 3.63; H3 1.21 1.51 3.97; H4 2.85 1.92 4.52; H5 2.21 2.60 2.99; C6 2.82 0.50 2.88; C7 4.24 0.80 2.42; H8 4.81 1.32 3.23; H9 4.32 2.20 1.90; H10 4.83 -0.13 2.29; C11 2.77 -0.75 3.77; H12 3.15 -1.63 3.22; H13 1.73 -0.98 4.08; H14 3.37 -0.60 4.67; N15 1.98 0.22 1.65; C16 -3.70 1.80 3.43; H17 -4.68 2.12 3.05; H18 -2.96 2.55 3.11; H19 -3.74 1.79 4.53; C20 -3.34 0.41 2.89; C21 -1.98 -0.01 3.46; H22 -1.30 0.89 3.36; H23 -1.65 -0.94 2.90; H24 -1.99 -0.27 4.52; C25 -4.40 -0.61 3.33; H26 -5.37 -0.35 2.90; H27 -4.13 -1.62 3.00; H28 -4.49 -0.61 4.43; N29 -3.22 0.44 1.41; O30 4.24 3.28 1.40; W(s) -0.69 -1.32 -0.01; W(s) -1.63 1.35 0.19; W(s) 2.08 -1.23 0.12; W(s) 1.10 1.43 0.04; W(s) 3.91 1.34 0.10; W(s) -3.43 -1.19 0.07; W(s) -4.41 1.42 0.04; W(s) 5.71 3.94 0.05; W(s) 2.89 4.01 0.00"}}, "notes": ["Whatever has over nine atoms other than H is in a wider cell than the rest. Each energy is taken against its own cell's clean slab."], "doubts": ["Some of these results are doubtful; see the notes after them."], "notes_on_the_results": {"doubts": ["W(CH3C(CH2)(CH3)N)((CH3)3CN)* has a ligand that touches its W only by another atom than the usual N, which is 3.41 Å away."]}, "run_times": ["a search for a fragment's poses with the learned potential PET-MAD (129 atoms): 1,161 s on 16 vCPUs (AMD EPYC).", "a search for a step's saddles with the learned potential PET-MAD (130 atoms): 2,018 s on 16 vCPUs (AMD EPYC).", "rev-vdW-DF2 search for a saddle and its ends in our DFT code, with the learned potential PET-MAD choosing the steps (130 atoms): 2,723 s on 16 vCPUs (AMD EPYC).", "rev-vdW-DF2 relaxation of a slab in our DFT code (100 atoms): 89 s on 16 vCPUs (AMD EPYC).", "rev-vdW-DF2 single point on a slab in our DFT code, with a search for lower electronic states, 3 runs (100 to 130 atoms): 66 to 1,211 s each on 16 vCPUs (AMD EPYC, Intel Xeon).", "r²SCAN+rVV10 single point on a slab in our DFT code, with a search for lower electronic states, 2 runs (100 to 130 atoms): 351 to 385 s each on 16 vCPUs (AMD EPYC).", "optB88-vdW single point on a slab in our DFT code, with a search for lower electronic states, 2 runs (100 to 130 atoms): 130 to 147 s each on 16 vCPUs (AMD EPYC).", "RPBE single point on a slab in our DFT code, with a search for lower electronic states, 2 runs (100 to 130 atoms): 159 to 241 s each on 16 vCPUs (Intel Xeon).", "searches for saddles and their ends with a learned potential, and not DFT (130 atoms): 8 s on one shared H100.", "rev-vdW-DF2 force constants of an adsorbate by finite differences in our DFT code, 5 runs (130 atoms): 1,405 to 3,338 s each on 16 vCPUs (AMD EPYC, Intel Xeon)."]}